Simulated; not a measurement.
{"formula": "MnF4", "space_group": "P2_1/c", "property": "electronic permittivity and Born charges", "method": {"name": "HSE06 perturbation theory, with the ions held, on the structure from r²SCAN+U+rVV10 (U = 1.7 eV on Mn), in its magnetic order", "program": "dft", "known_error": "In our tests of HSE06 on 15 magnetic insulators, beside four in which it gave no value or didn't finish, the electronic permittivity was typically 6% from the measured one, and no crystal's mean error was much over 10%, except in two compounds of Eu, whose values were 20 and 51% too high, but no tested crystal was made of layers or chains."}, "notes": ["The indices and the reflectance, at normal incidence, hold well below the gap and above the vibrations, and the polarisability is by Clausius and Mossotti's relation. A single permittivity is a mean over directions, and the single index and the reflectance follow from the mean electronic permittivity. The principal indices are listed lowest first, and the birefringence is their spread.", "Tensors have x along a and y in the plane of a and b, and a Born tensor is that of the atom at its site's listed position, with a row for each direction of the field. An element's sites are numbered in the structure's order.", "The structure's stability wasn't tested in HSE06.", "The remaining notes are on the crystal's structure and ground state.", "In our tests on five chlorides and bromides, the gap in r²SCAN with a U was up to 1.5 eV too narrow. We have tested no fluoride, whose gap may be several eV too narrow.", "r²SCAN+U+rVV10 can choose the wrong magnetic order, or give one to a crystal that really has none."], "caution": "The crystal's structure or ground state is in some doubt; see the notes after the results.", "values": {"electronic_permittivity": 2.71, "refractive_index": 1.65, "principal_refractive_indices": [1.594, 1.637, 1.705], "birefringence": 0.111, "reflectance_below_the_gap": 0.06, "electronic_polarisability_Å3_per_formula_unit": 5.07, "electronic_permittivity_tensor": [[2.59, 0, -0.13], [0, 2.68, 0], [-0.13, 0, 2.86]], "born_charges_e": [{"site": "Mn", "mean": 3.76, "tensor": [[3.33, 0.26, -0.27], [0.36, 3.61, -0.31], [-0.31, 0.32, 4.33]]}, {"site": "F1", "mean": -1.22, "tensor": [[-0.63, 0.48, -0.44], [0.55, -1.46, 0.98], [-0.54, 1.04, -1.58]]}, {"site": "F2", "mean": -1.06, "tensor": [[-0.95, -0.05, 0.57], [-0.04, -0.58, -0.35], [0.65, -0.22, -1.64]]}, {"site": "F3", "mean": -0.72, "tensor": [[-0.6, 0.36, -0.16], [0.35, -1.01, 0.24], [-0.14, 0.29, -0.54]]}, {"site": "F4", "mean": -0.76, "tensor": [[-1.16, -0.34, 0.3], [-0.32, -0.57, 0.14], [0.34, 0.22, -0.56]]}]}, "structure": {"cell": {"a": 5.308, "b": 4.704, "c": 9.39, "beta": 93.54}, "sites": [["Mn", "4e", 0.1422, 0.0254, 0.3706], ["F", "4e", 0.0613, 0.207, 0.2003], ["F", "4e", 0.163, 0.6566, 0.0463], ["F", "4e", 0.2988, 0.1838, 0.9391], ["F", "4e", 0.402, 0.6344, 0.8087]], "relaxed_in": "r²SCAN+U+rVV10 (U = 1.7 eV on Mn)", "starting_structure": "a guess, made by putting other elements into another crystal's structure, and relaxing or resizing it with learned potentials"}, "ground_state": {"method": "r²SCAN+U+rVV10", "program": "dft", "energy_above_hull_meV_per_atom": 17, "magnetic_order": "antiferromagnetic"}, "notes_on_the_results": {"notes": ["Light that passes straight through the layers has indices of 1.637 and 1.693, which differ by 0.056.", "The remaining notes are on the crystal's structure and ground state.", "The crystal's relaxation moved far from the starting structure.", "The crystal lies 17 meV per atom above another structure of this formula, one from the Materials Project in space group I4_1/a."]}, "run_times": {"this_property": ["HSE06 single point (40 atoms, 12 k-points, spin-polarised): 68 s on 16 vCPUs (Intel Xeon).", "HSE06 DFPT permittivity and Born charges with their ground state (40 atoms, 12 k-points, further k-points of its own for the field's response, spin-polarised): 9.1 min on 32 vCPUs (Intel Xeon).", "Together these used 5.2 vCPU-hours."]}}